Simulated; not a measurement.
{"formula": "K6PbO5", "space_group": "I4mm", "property": "band gap", "method": {"name": "HSE06, without phonons or spin–orbit coupling, but for the values that name the coupling", "program": "dft", "known_error": "In our tests on 150 semiconductors to which it gave 1 to 4 eV, HSE06 missed the measured gap by 0.3 eV on average, and was up to about 1 eV too narrow in ionic ones."}, "notes": ["The change that spin–orbit coupling makes to the gap is from HSE06 made self-consistent with it."], "caution": "The crystal's structure or ground state is in some doubt; see the notes after the results.", "values": {"band_gap_eV": 2.78, "gap_type": "direct", "valence_top_at": "Γ", "conduction_bottom_at": "Γ", "least_direct_gap_eV": 2.78, "band_gap_with_spin_orbit_eV": 2.78, "least_direct_gap_with_spin_orbit_eV": 2.78}, "structure": {"cell": {"a": 8.473, "c": 6.233}, "sites": [["K", "4b", 0, 0.5, 0], ["K", "8c", 0.1975, 0.1975, 0.122], ["Pb", "2a", 0, 0, 0.679], ["O", "2a", 0, 0, 0.3393], ["O", "8d", 0.2542, 0, 0.7685]], "relaxed_in": "r²SCAN", "starting_structure": "a calculated one from the Open Quantum Materials Database"}, "ground_state": {"method": "r²SCAN", "program": "dft", "energy_above_hull_meV_per_atom": 38, "band_gap_eV": 1.94, "band_gap_with_spin_orbit_eV": 1.95, "magnetic_order": "none"}, "notes_on_the_results": {"notes": ["The remaining notes are on the crystal's structure and ground state.", "Another structure of this formula, one built by analogy with a form of Na₆PbO₅, in space group Cmcm, lies 8 meV per atom below the crystal."]}, "run_times": {"this_property": ["HSE06 single point with band energies, 2 runs (12 atoms): 14 s (3×3×3 k-mesh, bands at 1 k-point) and 18 s (45 k-points, bands at 4 k-points) on 16 vCPUs (Intel Xeon).", "HSE06+SOC single point with band energies (12 atoms, 3×3×3 k-mesh, bands at 1 k-point): 75 s on 16 vCPUs (Intel Xeon).", "Together these used 29 vCPU-minutes."]}}